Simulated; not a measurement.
{"formula": "La2CoPd3As4", "space_group": "P-4m2", "property": "Bader charges", "method": {"name": "r²SCAN, with Bader's analysis of the density", "program": "our DFT code", "known_error": "In our tests on over 100 crystals, our DFT code's and VASP's mean charges of an element differed by 0.01 e in the median, and by about 0.3 e at most, in perchlorates, where our DFT code's match a calculation with all the electrons."}, "notes": ["Sites are numbered by element in the order of the structure's list, and are given only where an element's atoms differ by 0.05 e or more.", "A Bader charge is not an oxidation state: in a salt it's usually smaller, and in an alloy it also counts how the atoms share the space.", "Our own script averages the atoms' charges, and gives any maximum of the density on a bond between two like atoms of a non-metal or metalloid to those atoms.", "Electrons between the atoms, as in an electride, count as an atom's unless the density has a maximum there.", "The remaining notes are on the crystal's structure and ground state.", "r²SCAN puts the magnetic metals Cr, Fe and Co too low in energy beside many of their compounds, so one that has been made can seem unstable, most of all where that element is among its competing phases.", "r²SCAN can give a metal moments that are too large, or that the real one lacks, and can choose the wrong order."], "caution": "The crystal's structure or ground state is in some doubt; see the notes after the results.", "structure": {"cell": {"a": 4.4, "c": 9.956}, "sites": [["La", "2g", 0, 0.5, 0.247], ["Co", "1a", 0, 0, 0], ["Pd", "1b", 0.5, 0.5, 0], ["Pd", "2g", 0, 0.5, 0.6214], ["As", "1c", 0.5, 0.5, 0.5], ["As", "1d", 0, 0, 0.5], ["As", "2g", 0, 0.5, 0.8724]], "relaxed_in": "r²SCAN", "starting_structure": "a calculated one from the Alexandria database"}, "values": {"mean_charges_e": {"La": 1.62, "Co": 0.14, "Pd": -0.48, "As": -0.48}, "charges_of_unlike_sites_e": {"As1": -0.28, "As2": -0.28, "As3": -0.68}, "mean_basin_volumes_Å3": {"La": 21.6, "Co": 14.5, "Pd": 18.7, "As": 19.8}}, "ground_state": {"method": "r²SCAN", "program": "our DFT code", "energy_above_hull_meV_per_atom": 48, "magnetic_order": "antiferromagnetic", "kind_of_order_is_decided_in_this_method": false}, "notes_on_the_results": {"notes": ["The remaining notes are on the crystal's structure and ground state.", "The magnetic order is undecided, since the lowest states are too close to rank with confidence."]}, "run_times": {"this_property": ["Our DFT code, r²SCAN single point with Bader charges (20 atoms, 256 k-points, spin-polarised): 2.0 min on 16 vCPUs (AMD EPYC)."]}}